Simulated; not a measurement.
{"formula": "Bi2O(SO4)2", "space_group": "P-1", "property": "refractive index and optical absorption", "method": {"name": "r²SCAN with spin–orbit coupling, by independent particles, with the shift that would give HSE06's gap without the coupling, and without excitons, local fields or phonons", "program": "dft", "known_error": "In our tests it missed 15 measured gaps of compounds of Tl, Pb or Bi by 0.4 eV on average, mostly too low, and eight refractive indices were 4% too high."}, "notes": ["Each transition is smeared by 0.1 eV, which limits how well an onset is placed.", "The remaining notes are on the crystal's structure and ground state.", "With spin–orbit coupling a gap in r²SCAN is usually too narrow, so it needn't be nearer the real one than the gap without."], "caution": "The crystal's structure or ground state is in some doubt; see the notes after the results.", "structure": {"cell": {"a": 6.752, "b": 11.268, "c": 14.283, "alpha": 79.68, "beta": 88.19, "gamma": 89.53}, "sites": [["Bi", "2i", 0.1561, 0.0062, 0.3629], ["Bi", "2i", 0.1679, 0.4571, 0.8447], ["Bi", "2i", 0.2242, 0.1359, 0.8696], ["Bi", "2i", 0.2493, 0.3676, 0.6217], ["Bi", "2i", 0.321, 0.2688, 0.0888], ["Bi", "2i", 0.3195, 0.7034, 0.6257], ["S", "2i", 0.1844, 0.8133, 0.8141], ["S", "2i", 0.2005, 0.314, 0.3298], ["S", "2i", 0.2562, 0.6675, 0.401], ["S", "2i", 0.263, 0.9462, 0.1152], ["S", "2i", 0.3176, 0.5728, 0.0793], ["S", "2i", 0.3354, 0.0822, 0.5839], ["O", "2i", 0.0215, 0.7765, 0.8841], ["O", "2i", 0.0411, 0.2915, 0.404], ["O", "2i", 0.0951, 0.5971, 0.3708], ["O", "2i", 0.1068, 0.8897, 0.0689], ["O", "2i", 0.1071, 0.8706, 0.7199], ["O", "2i", 0.1293, 0.3758, 0.2386], ["O", "2i", 0.1633, 0.6255, 0.1334], ["O", "2i", 0.1832, 0.7876, 0.4147], ["O", "2i", 0.1959, 0.0097, 0.5352], ["O", "2i", 0.1947, 0.3043, 0.7694], ["O", "2i", 0.1811, 0.9776, 0.206], ["O", "2i", 0.2153, 0.1269, 0.6594], ["O", "2i", 0.2266, 0.4677, 0.042], ["O", "2i", 0.2326, 0.2783, 0.9486], ["O", "2i", 0.2533, 0.5237, 0.6871], ["O", "2i", 0.2906, 0.1943, 0.3148], ["O", "2i", 0.2959, 0.703, 0.7941], ["O", "2i", 0.3245, 0.06, 0.0509], ["O", "2i", 0.3233, 0.8918, 0.8497], ["O", "2i", 0.327, 0.6018, 0.4952], ["O", "2i", 0.3646, 0.3808, 0.3634], ["O", "2i", 0.3842, 0.6607, 0.9955], ["O", "2i", 0.4159, 0.1832, 0.5157], ["O", "2i", 0.4225, 0.6781, 0.3308], ["O", "2i", 0.4301, 0.8624, 0.135], ["O", "2i", 0.4826, 0.5243, 0.1399], ["O", "2i", 0.4943, 1.0007, 0.6275]], "relaxed_in": "r²SCAN", "starting_structure": "a measured one from the Crystallography Open Database"}, "values": {"refractive_index_at_long_wavelengths": 1.87, "electronic_permittivity": 3.49, "refractive_index_at_589_nm": 1.91, "refractive_index_at_589_nm_by_polarisation": {"at 38° from c": 1.9, "at 26° from a": 1.91, "at 48° from b": 1.93}, "birefringence_at_long_wavelengths": 0.019, "birefringence_at_589_nm": 0.023, "abbe_number": 26, "onset_of_direct_absorption_at_1_per_μm_eV": 4.41, "onset_above_band_gap_eV": 0.08, "onset_of_direct_absorption_at_10_per_μm_eV": 4.71, "direct_absorption_at_589_nm_per_μm": 0, "efficiency_of_an_ideal_solar_cell_0.5_μm_thick_by_direct_absorption_percent": 0.0}, "ground_state": {"method": "r²SCAN", "program": "dft", "energy_above_hull_meV_per_atom": 0, "magnetic_order": "none"}, "notes_on_the_results": {"notes": ["Every transition is moved up by 0.82 eV, which without the coupling would make the least direct gap 5.20 eV, as in HSE06. The coupling narrows r²SCAN's least direct gap by 0.86 eV, to 3.53 eV, which the shift makes 4.35 eV. It narrows r²SCAN's band gap by 0.87 eV, and the same change turns the 5.20 eV in HSE06 into 4.33 eV.", "The polarisations' onsets lie close together: their spread, from where one reaches 1 per μm to where all do, is 0.06 eV.", "Up to 11 eV, the mean ε₂, smoothed, has a peak of 3.8 at 7.4 eV.", "Without the coupling, by the same functional and shift, absorption would reach 1 per μm at 5.48 eV, which is 0.28 eV above its band gap of 5.20 eV; the spread between polarisations would be 0.16 eV; the index at 589 nm would be 1.93; the Abbe number would be 36.5; a film's efficiency would be 0.0%.", "The remaining notes are on the crystal's structure and ground state.", "The ground state's band edges weren't searched for again with spin–orbit coupling, so its gap with that may be too wide.", "Without spin–orbit coupling, a wide gap in r²SCAN of an oxide of Bi is typically within about 10% of the measured edge of absorption."]}, "run_times": {"this_property": ["r²SCAN single point (78 atoms, 12 k-points): 18 s on 16 vCPUs (AMD EPYC).", "HSE06 single point with band energies (78 atoms, 6 k-points, bands at 3 k-points): 58 s on 32 vCPUs (AMD EPYC).", "r²SCAN+SOC single point with band energies (78 atoms, 12 k-points, with a search for the band edges over many further k-points): 1.7 min on 16 vCPUs (AMD EPYC).", "r²SCAN+SOC single point with independent-particle optics (78 atoms, 8 k-points, 64-point k-mesh for the optics, 458 empty bands): 97 min on 32 vCPUs (AMD EPYC).", "r²SCAN single point with independent-particle optics, 2 runs (78 atoms, 229 empty bands): 7.5 min (8 k-points, 64-point k-mesh for the optics) and 33 min (16 k-points) on 16 vCPUs (AMD EPYC).", "Together these used 63 vCPU-hours."]}}